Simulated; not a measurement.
{"material": "amorphous SiO₂/largely crystalline HfO₂ with an oxide layer of 75% Sm and 25% Ga", "family": "dipole layers between amorphous silica and largely crystalline hafnia", "design": {"dopant": "Sm", "codopant": "Ga", "share": 25}, "added_cations_1e14_per_cm2": {"Ga": 1.81, "Sm": 5.44}, "method": "Learned potentials made this structure. NEP89 quenched the two films, and PET-MAD relaxed them, and then, with every mass set to 25 u, melted the middle of the stack at 5000 K, held it at 3200 K for 4.5 ps, cooled it to 1400 K in 9 ps and then to 100 K, and relaxed it. r²SCAN in our DFT code at 500 eV (PAW, Γ point, dipole correction) then relaxed it for up to 12 steps, towards 0.12 eV/Å. Atoms tagged 0 stayed where the potentials put them, and those tagged 2 moved as one body. The undoped stacks' and crystalline oxides' values were calculated beforehand in our DFT code, with the same PAW files. A threshold shift is the vacuum step of a blank, which is the same stack with a layer of HfO₂, less this stack's. The learned potential is poor for open 4f shells, so it melted Y in place of Sm, and only the DFT relaxation tells the two apart. There Sm is trivalent, with its 4f electrons held in the core, so their levels are left out of the gap.", "check_against_measurements": "This method missed its check: for six elements, differences between mean shifts were 0.32 V off, where 0.25 was allowed and predicting no change gives 0.44. That supports a large change's direction, and not its size. The other quantities are unchecked. No measured shift was compared for Ga. No measured shift was compared for Sm.", "limits": "There is no silicon channel, gate metal or fixed charge, and the layer was put at the interface by hand. The potentials have no explicit long-range electrostatics. PET-MAD's energies favour large dipoles more than r²SCAN's do, so it probably exaggerates differences between layers. The slab's free faces can set its gap. The melt's height is fixed by an assumed volume for each oxide, which the added thickness mostly repeats.", "note": "This is one small glass. Its step scatters from glass to glass by 0.6 to 1.2 V, depending on the layer, so only the mean of many is a prediction. A state's shares are as our DFT code divides it among the atoms, and another division would give other shares.", "caution": "Some of these results are doubtful; see the notes after them.", "zero_of_the_shifts": "The blank only adds HfO₂ to HfO₂, which should shift nothing, yet its vacuum step lies 0.26 ± 0.05 V from that of the stack with no layer, for an unknown cause. So the zero of these shifts is unsure by about that much, and those from the blank were mostly more negative than the measured ones.", "threshold_shift_of_all_cells_V": {"mean": -0.354, "standard_error": 0.072, "cells": 126, "mean_from_the_stack_with_no_layer": -0.102}, "r2SCAN": {"vacuum_step_hafnia_less_silica_eV": -1.07, "slab_gap_eV": 3.77, "highest_filled_state_shares": {"O": 0.95, "Si": 0.0, "Hf": 0.04, "Sm": 0.01, "Ga": 0.0}, "lowest_empty_state_shares": {"O": 0.5, "Si": 0.01, "Hf": 0.47, "Sm": 0.02, "Ga": 0.0}, "threshold_shift_V": -0.02, "largest_force_left_eV_per_angstrom": 0.11, "dopants": {"Ga": {"effective_coordination_number": 4.24, "oxygen_bond_angstrom": 1.873, "share_of_its_oxygens_on_Si": 0.22, "share_of_its_oxygens_on_Hf": 0.89}, "Sm": {"effective_coordination_number": 5.4, "oxygen_bond_angstrom": 2.33, "share_of_its_oxygens_on_Si": 0.24, "share_of_its_oxygens_on_Hf": 0.85}}, "Si_O_Si_bridges": 44, "oxygens_on_one_Si": 8, "O_O_bonds": 0}, "structure_from_the_learned_potentials": {"cell_angstrom": [10.5, 10.5, 29.0], "elements": "O O O Si O O Si Si O O O O O O Si O O Si Si O O O Si O O Si Si Si Si O O O Si Si O O O O O O O O O Si O Si O O O O O O Si Si Si O Si O Si O Si O O Si O Si Si O O O O O O O Hf Hf O O O Hf O O O Hf O Hf Hf O O O O Hf O Hf O O Hf O Hf O Hf O O Hf O Hf O O O O O O Hf O O O O Hf Hf Hf O O O O O Hf O Hf O O O Hf Hf Hf O O Hf O Hf O O O O O Sm O O O O Ga Sm Sm O Ga O O O O O Sm O Sm O Sm", "tags": "01010100010011000111100111110000001010000111001100110011100000001111001121211112211112222111111121111222212212222111221122211112121121122122112111111111111111111111", "positions_angstrom": [[1.491, 1.993, 8.645], [2.796, 3.913, 10.267], [9.067, 2.102, 5.139], [7.108, 9.379, 11.037], [9.126, 8.83, 7.297], [3.778, 6.413, 10.501], [10.117, 4.784, 8.021], [3.852, 3.66, 6.308], [1.049, 8.034, 7.363], [3.916, 7.864, 12.769], [8.272, 7.332, 5.296], [5.706, 0.946, 7.866], [7.068, 2.332, 9.351], [0.262, 10.16, 8.9], [5.2, 6.271, 6.923], [8.322, 10.027, 5.101], [3.523, 3.583, 7.868], [0.572, 1.05, 9.65], [3.951, 4.876, 10.945], [9.652, 6.231, 11.63], [9.848, 3.651, 11.982], [2.605, 4.09, 5.396], [10.39, 8.672, 8.299], [1.481, 0.947, 11.017], [9.334, 8.25, 15.004], [6.878, 3.378, 10.548], [9.262, 2.137, 11.83], [9.433, 4.806, 10.936], [1.323, 4.971, 5.77], [8.034, 4.657, 5.493], [4.728, 7.453, 5.917], [4.507, 6.543, 8.37], [7.152, 0.854, 8.617], [3.943, 8.838, 6.213], [5.128, 10.049, 13.708], [4.949, 4.838, 6.218], [10.313, 4.706, 9.594], [9.481, 3.463, 7.317], [6.614, 1.457, 5.42], [8.233, 0.871, 7.398], [0.058, 4.29, 5.031], [7.42, 10.191, 9.669], [2.269, 8.214, 9.88], [3.5, 7.606, 9.091], [1.112, 4.947, 7.398], [1.286, 8.006, 5.751], [9.677, 1.632, 10.312], [3.714, 1.542, 9.806], [4.82, 10.1, 5.786], [6.773, 6.34, 7.184], [5.405, 4.02, 10.76], [10.022, 7.754, 9.575], [9.26, 3.594, 5.7], [5.319, 1.043, 6.276], [2.876, 2.777, 9.094], [5.52, 9.184, 11.132], [3.095, 1.07, 11.238], [9.29, 6.03, 7.381], [9.034, 8.709, 5.672], [0.013, 8.662, 5.023], [8.076, 6.075, 6.3], [2.578, 8.879, 5.362], [1.52, 6.485, 5.273], [8.101, 0.973, 5.775], [7.74, 7.905, 10.881], [4.586, 9.267, 12.461], [9.322, 7.696, 11.033], [7.615, 10.11, 12.38], [3.565, 8.89, 7.792], [4.25, 2.17, 5.88], [3.296, 10.041, 11.772], [7.893, 4.63, 10.454], [6.92, 5.405, 23.271], [6.906, 8.688, 16.905], [4.208, 5.642, 23.371], [1.11, 4.258, 15.73], [3.68, 4.859, 12.571], [9.544, 0.113, 16.007], [1.157, 10.393, 19.76], [4.324, 1.739, 23.41], [8.232, 0.29, 23.413], [0.884, 9.643, 14.075], [8.141, 1.479, 18.188], [8.946, 7.72, 19.928], [6.767, 3.196, 16.632], [6.989, 7.332, 22.584], [1.426, 3.598, 21.802], [5.286, 7.355, 23.804], [0.006, 3.522, 23.39], [1.774, 2.782, 14.294], [3.036, 7.694, 15.604], [2.433, 2.411, 18.524], [5.01, 3.013, 14.475], [8.808, 8.734, 16.972], [6.261, 0.141, 19.897], [4.154, 2.942, 17.478], [9.582, 9.113, 23.206], [0.253, 7.367, 20.204], [3.622, 6.418, 14.154], [9.1, 6.982, 18.085], [8.386, 1.973, 16.298], [8.048, 8.091, 23.977], [8.335, 6.215, 21.44], [9.198, 5.142, 22.964], [5.715, 1.989, 21.977], [0.984, 7.868, 15.212], [2.738, 2.149, 22.329], [4.918, 5.429, 21.556], [8.385, 1.362, 21.026], [2.354, 5.055, 22.808], [3.002, 0.031, 23.57], [8.507, 9.046, 21.496], [6.41, 3.911, 21.822], [5.318, 6.106, 15.193], [3.341, 9.487, 21.263], [2.577, 3.657, 20.102], [10.281, 6.802, 23.45], [4.197, 8.969, 23.04], [5.046, 4.199, 16.171], [4.62, 9.528, 19.735], [4.655, 3.69, 23.885], [5.516, 0.05, 23.53], [8.043, 3.329, 22.869], [3.584, 9.047, 18.079], [3.863, 1.019, 19.294], [4.316, 5.729, 19.606], [6.113, 3.929, 19.876], [9.409, 1.834, 22.747], [10.068, 2.899, 15.781], [0.23, 0.384, 23.358], [3.078, 4.708, 15.176], [9.728, 0.941, 19.468], [6.852, 0.149, 21.905], [9.114, 9.948, 13.85], [2.06, 0.801, 17.042], [2.901, 7.382, 23.266], [1.711, 0.253, 21.837], [0.86, 8.462, 17.254], [1.318, 6.86, 22.059], [5.822, 8.803, 21.637], [0.357, 1.826, 21.254], [0.11, 5.114, 21.436], [0.86, 8.829, 22.173], [2.558, 6.452, 20.017], [0.975, 1.034, 15.243], [4.555, 5.588, 17.65], [9.783, 1.22, 13.025], [0.368, 2.194, 18.579], [5.233, 7.493, 19.359], [1.892, 9.798, 18.108], [6.059, 1.428, 13.415], [5.888, 2.08, 18.733], [7.544, 2.451, 11.833], [3.383, 3.305, 13.629], [1.594, 6.879, 13.552], [9.128, 9.509, 18.871], [0.442, 6.076, 16.018], [3.803, 1.94, 12.379], [7.644, 0.939, 14.715], [4.983, 7.659, 16.927], [1.647, 4.255, 17.573], [1.702, 8.42, 11.992], [9.955, 8.78, 12.044], [0.918, 6.358, 18.325]]}, "structure_after_r2SCAN": {"cell_angstrom": [10.5, 10.5, 29.0], "elements": "O O O Si O O Si Si O O O O O O Si O O Si Si O O O Si O O Si Si Si Si O O O Si Si O O O O O O O O O Si O Si O O O O O O Si Si Si O Si O Si O Si O O Si O Si Si O O O O O O O Hf Hf O O O Hf O O O Hf O Hf Hf O O O O Hf O Hf O O Hf O Hf O Hf O O Hf O Hf O O O O O O Hf O O O O Hf Hf Hf O O O O O Hf O Hf O O O Hf Hf Hf O O Hf O Hf O O O O O Sm O O O O Ga Sm Sm O Ga O O O O O Sm O Sm O Sm", "tags": "01010100010011000111100111110000001010000111001100110011100000001111001121211112211112222111111121111222212212222111221122211112121121122122112111111111111111111111", "positions_angstrom": [[1.491, 1.993, 8.645], [2.793, 3.905, 10.264], [9.067, 2.102, 5.139], [7.076, 9.389, 11.04], [9.126, 8.83, 7.297], [3.711, 6.415, 10.465], [10.117, 4.784, 8.021], [3.852, 3.66, 6.308], [1.049, 8.034, 7.363], [3.933, 7.816, 12.716], [8.272, 7.332, 5.296], [5.706, 0.946, 7.866], [7.065, 2.345, 9.321], [0.247, 10.17, 8.872], [5.2, 6.271, 6.923], [8.322, 10.027, 5.101], [3.523, 3.583, 7.868], [0.561, 1.051, 9.631], [3.946, 4.887, 10.919], [9.621, 6.245, 11.618], [9.842, 3.657, 11.961], [2.605, 4.09, 5.396], [10.39, 8.672, 8.299], [1.455, 0.929, 11.0], [9.36, 8.277, 15.03], [6.879, 3.39, 10.518], [9.262, 2.141, 11.799], [9.426, 4.814, 10.924], [1.323, 4.971, 5.77], [8.034, 4.657, 5.493], [4.728, 7.453, 5.917], [4.507, 6.543, 8.37], [7.152, 0.854, 8.617], [3.943, 8.838, 6.213], [5.073, 9.993, 13.74], [4.949, 4.838, 6.218], [10.321, 4.724, 9.592], [9.481, 3.463, 7.317], [6.614, 1.457, 5.42], [8.233, 0.871, 7.398], [0.058, 4.29, 5.031], [7.418, 10.203, 9.678], [2.223, 8.223, 9.797], [3.477, 7.608, 9.061], [1.112, 4.947, 7.398], [1.286, 8.006, 5.751], [9.669, 1.647, 10.276], [3.701, 1.524, 9.808], [4.82, 10.1, 5.786], [6.773, 6.34, 7.184], [5.404, 4.037, 10.71], [9.993, 7.776, 9.584], [9.26, 3.594, 5.7], [5.319, 1.043, 6.276], [2.877, 2.77, 9.097], [5.481, 9.263, 11.124], [3.062, 1.048, 11.237], [9.29, 6.03, 7.381], [9.034, 8.709, 5.672], [0.013, 8.662, 5.023], [8.076, 6.075, 6.3], [2.578, 8.879, 5.362], [1.52, 6.485, 5.273], [8.101, 0.973, 5.775], [7.66, 7.892, 10.851], [4.548, 9.252, 12.46], [9.243, 7.701, 11.019], [7.586, 10.089, 12.393], [3.565, 8.89, 7.792], [4.25, 2.17, 5.88], [3.254, 10.025, 11.786], [7.894, 4.642, 10.421], [6.968, 5.503, 23.311], [7.009, 8.88, 16.87], [4.256, 5.74, 23.411], [1.106, 4.317, 15.662], [3.717, 4.884, 12.543], [9.624, 0.155, 16.014], [1.207, 10.482, 19.781], [4.373, 1.838, 23.45], [8.28, 0.389, 23.453], [0.883, 9.588, 14.015], [8.219, 1.535, 18.191], [9.012, 7.809, 19.971], [6.812, 3.212, 16.559], [7.038, 7.431, 22.625], [1.474, 3.696, 21.842], [5.335, 7.453, 23.844], [0.054, 3.621, 23.43], [1.733, 2.908, 14.178], [3.065, 7.745, 15.566], [2.458, 2.451, 18.52], [4.965, 3.034, 14.484], [8.9, 8.818, 17.01], [6.314, 0.19, 19.934], [4.192, 2.987, 17.482], [9.631, 9.211, 23.246], [0.321, 7.454, 20.253], [3.653, 6.426, 14.164], [9.116, 7.067, 18.141], [8.457, 1.985, 16.296], [8.097, 8.189, 24.018], [8.384, 6.313, 21.48], [9.247, 5.24, 23.005], [5.764, 2.087, 22.018], [1.004, 7.868, 15.228], [2.787, 2.247, 22.369], [4.967, 5.527, 21.596], [8.412, 1.479, 21.062], [2.402, 5.153, 22.848], [3.051, 0.13, 23.61], [8.556, 9.144, 21.536], [6.458, 4.009, 21.863], [5.359, 6.119, 15.157], [3.383, 9.572, 21.308], [2.513, 3.697, 20.09], [10.33, 6.9, 23.491], [4.246, 9.067, 23.08], [5.074, 4.229, 16.175], [4.647, 9.619, 19.776], [4.704, 3.788, 23.925], [5.564, 0.148, 23.571], [8.092, 3.427, 22.909], [3.593, 9.069, 18.148], [3.889, 1.065, 19.337], [4.494, 5.863, 19.625], [6.177, 4.1, 19.912], [9.458, 1.932, 22.788], [10.091, 2.945, 15.726], [0.279, 0.483, 23.398], [3.11, 4.739, 15.181], [9.777, 1.023, 19.512], [6.9, 0.247, 21.945], [9.121, 9.936, 13.848], [2.14, 0.833, 17.068], [2.95, 7.481, 23.306], [1.76, 0.351, 21.877], [0.896, 8.522, 17.242], [1.366, 6.958, 22.099], [5.871, 8.902, 21.677], [0.396, 1.918, 21.286], [0.152, 5.207, 21.465], [0.908, 8.927, 22.214], [2.703, 6.514, 20.06], [1.08, 1.042, 15.179], [4.627, 5.634, 17.66], [9.776, 1.21, 12.982], [0.382, 2.241, 18.554], [5.385, 7.602, 19.357], [1.918, 9.843, 18.143], [6.07, 1.418, 13.437], [5.976, 2.159, 18.758], [7.556, 2.458, 11.788], [3.381, 3.35, 13.591], [1.592, 6.788, 13.602], [9.215, 9.59, 18.906], [0.432, 6.112, 16.057], [3.743, 1.932, 12.378], [7.698, 0.904, 14.739], [5.074, 7.769, 16.89], [1.7, 4.215, 17.476], [1.639, 8.319, 11.952], [9.848, 8.78, 12.043], [1.015, 6.332, 18.389]]}, "notes_on_the_results": {"known_limit": "Where our DFT code holds a lanthanide's 4f shell in the core, it uses pslibrary's PAW files with an added f projector. That projector was set by agreement with VASP, so a repeat in VASP isn't wholly independent. "}, "run_times": ["melt and quench of 2 cells with the learned potential PET-MAD, 64 runs (164 atoms): 3,313 to 5,301 s each on 4 vCPUs (AMD EPYC, Intel Xeon).", "r²SCAN relaxation in our DFT code, 128 runs (164 atoms): 157 to 1,051 s each on 16 vCPUs (AMD EPYC, Intel Xeon).", "HSE06 single point in our DFT code, 4 runs (164 atoms): 526 to 1,251 s each on 16 vCPUs (AMD EPYC, Intel Xeon)."]}